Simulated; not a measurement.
{"formula": "BiCuPdSe3", "space_group": "P2_12_12_1", "property": "point defect", "of": {"defect": "Bi on Pd's site"}, "method": {"name": "r²SCAN supercell at one k-point, searched from several starting structures in PBEsol, corrected for its size, and set against HSE06's band edges", "program": "VASP 6.6.1, with our DFT code for the band edges and the permittivity, and pydefect 0.10.1 for the correction"}, "notes": ["Charges from +3 to −1 were calculated, in a supercell of 48 atoms whose images lie 9.5 Å apart. There, at one mean-value k-point, away from Γ, VASP relaxed 19 defect structures with PBEsol, and then, with r²SCAN, the best at each charge that the defect held. A relaxation stops, often at its first step in the second functional, once it is predicted to gain under 4 meV more in the first or 8 meV in the second, and that gain is counted. One that runs out of steps may have up to 50 meV left. The size correction (after Kumagai and Oba) uses a static permittivity of 29 to 35 by axis, from our DFT code's perturbation theory with r²SCAN. That functional gives this crystal a direct gap of only 0.53 eV, so the permittivity is a rough one, from a coarse k-mesh that avoids the points of high symmetry.", "Only the nearest neighbours are listed, so longer bonds may be left out.", "The remaining notes are on the crystal's structure and ground state.", "r²SCAN puts Cu's and Ag's filled d levels too high, so such a compound's gap is typically 0.6 to 1.1 eV too narrow, and can close."], "caution": "Some of these results are doubtful; see the notes after them.", "values": {"host_band_gap_eV": 1.0, "stable_charges": null, "transition_levels": [{"charges": "0/-1", "above_valence_band_eV": null, "below_conduction_band_eV": null}], "formation_energy_with_fermi_level_at_valence_band_top_eV": {"0": null, "-1": 1.98}, "formation_energy_with_fermi_level_in_mid_gap_eV": null, "growth_for_these_energies": {"favours_the_defect": "most", "chemical_potentials_from_elements_at_0_K_eV": {"Bi": -0.36, "Pd": -0.42}, "in_equilibrium_with": ["elemental Cu", "solid Bi₂Se₃ from the Materials Project"]}, "opposite_growth": {"chemical_potentials_from_elements_at_0_K_eV": {"Bi": -0.77, "Pd": -0.52}, "in_equilibrium_with": ["solid PdSe from the Materials Project", "solid CuSe from our own calculations"], "adds_to_formation_energy_eV": 0.32}, "unpaired_electrons": {"0": 1, "-1": 0}}, "structure": {"cell": {"a": 5.125, "b": 8.054, "c": 13.437}, "sites": [["Bi", "4a", 0.0879, 0.1216, 0.1326], ["Cu", "4a", 0.0301, 0.1147, 0.4393], ["Pd", "4a", 0.0068, 0.6342, 0.7503], ["Se", "4a", 0.2284, 0.1331, 0.9124], ["Se", "4a", 0.2331, 0.6331, 0.9142], ["Se", "4a", 0.2463, 0.3822, 0.7026]], "relaxed_in": "r²SCAN", "starting_structure": "a measured one from the Crystallography Open Database"}, "ground_state": {"method": "r²SCAN", "program": "our DFT code", "energy_above_hull_meV_per_atom": 0, "magnetic_order": "none"}, "notes_on_the_results": {"notes": ["Aligned by the mean electrostatic potential, HSE06's valence-band top lies 0.43 eV below r²SCAN's, and its conduction-band bottom 0.09 eV above r²SCAN's, whose gap is 0.48 eV with the supercell's settings. These values leave out spin–orbit coupling, which narrows the ground state's gap by 0.09 eV. Unless it is said below, a deep level stays put while those edges move, so its depth changes by that edge's shift.", "At a charge of +1, it has 4 Se at 2.77 to 2.87 Å and 1 Bi at 3.24 Å, where Pd had 4 Se at 2.46 to 2.50 Å and 1 Bi at 3.37 Å, and lies 0.5 Å off the site. At a charge of −1, it has 4 Se at 2.83 to 2.93 Å and 2 Bi at 3.25 to 3.32 Å, where Pd had 4 Se at 2.46 to 2.50 Å and 2 Bi at 3.27 to 3.37 Å.", "The following capture's numbers are only for information, and aren't settled, since the energy of one of its two charges isn't. At a charge of 0 the defect can capture an electron from the conduction-band bottom, which frees 0.78 eV. The atoms then move, by 2.2 amu^½ Å in mass-weighted distance, and give 0.05 eV to phonons, so the emission peaks at 0.73 eV. Of that relaxation, 0.02 eV is the correction for the cell's size, mostly for the ions' polarisation beyond it. The motion and its forces are only those within the cell. They relax too little within the cell for the phonons' energy to be told from noise, but by a classical estimate the band is 0.12 eV wide at half its height at 300 K. As it came, that energy is 15 meV, for a Huang–Rhys factor of 3.6, which is only for information. The two states' parabolas cross 2.5 eV up, which is the classical barrier to capture without light. Any error in HSE06's gap passes into these energies. This capture is at the level (0/−1), 0.22 eV above the valence-band top and 0.78 eV below the conduction-band bottom. That isn't among the levels above, since the state at a charge of 0 misses being stable by 0.34 eV where it comes nearest. In that state, with one unpaired electron and 41% of the atoms' spin on one Bi, two Cu and one Se, it has 4 Se at 2.81 to 2.92 Å and 2 Bi at 3.31 to 3.35 Å, where Pd had 4 Se at 2.46 to 2.50 Å and 2 Bi at 3.27 to 3.37 Å.", "Not every starting structure settled in the search for a distortion that traps an electron at a charge of +1, so a lower state at a charge of 0 may have been missed.", "The charge 0 misses being stable by 0.34 eV. But its hole is taken to move with the valence-band top from r²SCAN to HSE06, which adds 0.43 eV, while those at +1 aren't, in much the same structure. So it may be stable, and its energy and levels aren't settled. Whether a charge more positive than 0 is stable isn't known, since that turns on an energy that this method can't give.", "These numbers aren't settled, and are only for information. The charges that came out stable are +1 and −1. With the Fermi level at the valence-band top, the formation energy came out at 0.85 eV at a charge of +1 and 1.76 eV at 0. Counted from the valence-band top, the runs put the level (+1/−1) at 0.57 eV. In mid-gap the formation energy came out at 1.35 eV.", "The supercell's shape and volume were held, and the strain around this Bi reaches its images, so the formation energies may be too high or too low.", "The remaining notes are on the crystal's structure and ground state.", "The ground state's band edges weren't searched for again with spin–orbit coupling, so its gap with that may be too wide."], "on_the_method": {"known_error": "This sort of defect wasn't checked systematically, but donors' levels deeper than 0.1 eV were 0.4 eV from measured ones on average, and anion vacancies' 0.6 eV; formation energies were 0.5 eV off for Schottky and Frenkel pairs, nearly all in halides, and a like calculation of neutral oxygen vacancies was 0.8 eV off."}}, "run_times": {"this_property": ["Our DFT code, HSE06 single point with band energies (24 atoms, 30 k-points, bands at 9 k-points): 12 min on 32 vCPUs (AMD EPYC).", "Our DFT code, r²SCAN single point with band energies (24 atoms, 54 k-points, bands at 4 k-points): 23 s on 16 vCPUs (AMD EPYC).", "Our DFT code, r²SCAN DFPT permittivity and Born charges with their ground state (24 atoms, 30 k-points): 36 min on 16 vCPUs (AMD EPYC).", "Our DFT code, r²SCAN DFPT Γ-point phonons with their ground state (24 atoms, 30 k-points): 6.2 h on 16 vCPUs (AMD EPYC).", "pydefect, finite-size charge corrections, 20 runs: 2 to 3 s each on 4 vCPUs (AMD EPYC), summing to 41 s.", "Its runs, timed or not, include those on the perfect crystal, and any on an element, but not those behind its hull of competing phases."]}}